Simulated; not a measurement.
{"formula": "Bi2NiO6", "space_group": "P4_2/mnm", "property": "core-level binding energy in X-ray photoemission", "of": {"line": "O 1s"}, "method": {"name": "r²SCAN+U (U = 2.4 eV on Ni) without the valence electrons' spin–orbit coupling, with a core electron taken out of one atom in a supercell of 72 atoms, and the valence electrons relaxed (ΔSCF)", "program": "dft", "known_error": "We have set no line with a U against a measurement. Without one, r²SCAN's own energies in crystals with a gap were usually too high, by up to 1.3 eV for a 1s line and 3.8 for others."}, "notes": ["The spins were started in the crystal's antiferromagnetic order.", "Counted from the valence band's top, an energy tells as much of that top as of the atom's charge, and a spectrum that is counted from the Fermi level would lie higher.", "The energies are the calculation's own, with no measured line to set their scale. In the supercell, the DFT code's search for a lower state of the electrons was off. Satellites, vibrations and surfaces are left out.", "The remaining notes are on the crystal's structure and ground state.", "In our tests on oxides of divalent Mn or Ni, the gap in r²SCAN with a U was mostly too narrow, by up to 1.8 eV.", "r²SCAN+U can choose the wrong magnetic order, or give one to a crystal that really has none."], "caution": "Some of these results are doubtful; see the notes after them.", "values": {"binding_energy_from_the_valence_band_top_eV": null, "range_over_the_sites_eV": 0.01, "counted_from": "the valence band's top"}, "structure": {"cell": {"a": 4.83, "c": 9.727}, "sites": [["Bi", "4e", 0, 0, 0.3329], ["Ni", "2a", 0, 0, 0], ["O", "4f", 0.3012, 0.3012, 0], ["O", "8j", 0.309, 0.309, 0.3366]], "relaxed_in": "r²SCAN+U (U = 2.4 eV on Ni)", "starting_structure": "a calculated one from the Materials Project"}, "ground_state": {"method": "r²SCAN+U", "program": "dft", "energy_above_hull_meV_per_atom": 13, "magnetic_order": "antiferromagnetic"}, "notes_on_the_results": {"notes": ["The hole leaves the supercell charged, and the permittivity with which that is corrected for couldn't be calculated. So the energies are too low, by up to about 1.5 eV in a supercell of the usual size, and aren't counted as this crystal's values. The range over the sites needs no such correction.", "These are the figures that aren't counted. O1 527.69 eV and O2 527.69 eV. Their mean over the atoms is 527.69 eV.", "The remaining notes are on the crystal's structure and ground state.", "The ground state's band edges weren't searched for again with spin–orbit coupling, so its gap with that may be too wide."]}, "run_times": {"this_property": ["r²SCAN+U single point, 2 runs (36 atoms, spin-polarised): 27 s (54 k-points) and 2.0 min (72 k-points) on 16 vCPUs (Intel Xeon).", "PBEsol+U DFPT permittivity and Born charges with their ground state (36 atoms, 72 k-points, 360-point k-mesh for the field's response in a reduced basis, spin-polarised): 15 min on 32 vCPUs (AMD EPYC).", "r²SCAN+U ΔSCF core-level binding energy from a ground state and a core-hole run, 2 runs (72 atoms, 3×3×3 k-mesh, spin-polarised): 6.8 to 12 min each on 16 vCPUs (AMD EPYC).", "r²SCAN single point (36 atoms, 54 k-points, spin-polarised): 42 s on 16 vCPUs (AMD EPYC).", "r²SCAN ΔSCF core-level binding energy from a ground state and a core-hole run, 2 runs (72 atoms, 36 k-points, spin-polarised): 12 to 15 min each on 16 vCPUs (AMD EPYC).", "Together these used 21 vCPU-hours."]}}